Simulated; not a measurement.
{"material": "amorphous SiO₂/largely crystalline HfO₂ with an oxide layer of 50% Li and 50% Sr", "family": "dipole layers between amorphous silica and largely crystalline hafnia", "design": {"dopant": "Sr", "codopant": "Li", "share": 50}, "added_cations_1e14_per_cm2": {"Li": 3.63, "Sr": 3.63}, "method": "Learned potentials made this structure. NEP89 quenched the two films, and PET-MAD relaxed them, and then, with every mass set to 25 u, melted the middle of the stack at 5000 K, held it at 3200 K for 4.5 ps, cooled it to 1400 K in 9 ps and then to 100 K, and relaxed it. r²SCAN at 500 eV (PAW, Γ point, dipole correction) then relaxed it for up to 12 steps, towards 0.12 eV/Å. Atoms tagged 0 stayed where the potentials put them, and those tagged 2 moved as one body. The undoped stacks' and crystalline oxides' values were calculated beforehand in the DFT code, with the same PAW files. A threshold shift is the vacuum step of a blank, which is the same stack with a layer of HfO₂, less this stack's.", "check_against_measurements": "This method missed its check: for six elements, differences between mean shifts were 0.32 V off, where 0.25 was allowed and predicting no change gives 0.44. That supports a large change's direction, and not its size. The other quantities are unchecked. No measured shift was compared for Li. Measured with Sr alone, in other stacks: the most negative of five caps of unknown dose (Kirsch et al., Applied Physics Letters, 2008), whose shifts were 0.25 to 0.6 V in size (Sivasubramani et al., VLSI Symposium 2007).", "limits": "There is no silicon channel, gate metal or fixed charge, and the layer was put at the interface by hand. The potentials have no explicit long-range electrostatics. PET-MAD's energies favour large dipoles more than r²SCAN's do, so it probably exaggerates differences between layers. The slab's free faces can set its gap. The melt's height is fixed by an assumed volume for each oxide, which the added thickness mostly repeats.", "note": "This is one small glass. Its step scatters from glass to glass by 0.6 to 1.2 V, depending on the layer, so only the mean of many is a prediction. A state's shares are as the DFT code divides it among the atoms, and another division would give other shares.", "zero_of_the_shifts": "The blank only adds HfO₂ to HfO₂, which should shift nothing, yet its vacuum step lies 0.26 ± 0.05 V from that of the stack with no layer, for an unknown cause. So the zero of these shifts is unsure by about that much, and those from the blank were mostly more negative than the measured ones.", "threshold_shift_of_all_cells_V": {"mean": -0.884, "standard_error": 0.082, "cells": 128, "mean_from_the_stack_with_no_layer": -0.619}, "r2SCAN": {"vacuum_step_hafnia_less_silica_eV": -1.261, "slab_gap_eV": 3.391, "highest_filled_state_shares": {"O": 0.93, "Si": 0.05, "Hf": 0.0, "Li": 0.0, "Sr": 0.02}, "lowest_empty_state_shares": {"O": 0.48, "Si": 0.02, "Hf": 0.41, "Li": 0.02, "Sr": 0.07}, "threshold_shift_V": 0.116, "largest_force_left_eV_per_angstrom": 0.257, "dopants": {"Li": {"effective_coordination_number": 2.5, "oxygen_bond_angstrom": 1.924, "share_of_its_oxygens_on_Si": 0.83, "share_of_its_oxygens_on_Hf": 0.25}, "Sr": {"effective_coordination_number": 5.17, "oxygen_bond_angstrom": 2.537, "share_of_its_oxygens_on_Si": 0.67, "share_of_its_oxygens_on_Hf": 0.48}}, "Si_O_Si_bridges": 41, "oxygens_on_one_Si": 14, "O_O_bonds": 0}, "structure_from_the_learned_potentials": {"cell_angstrom": [10.5, 10.5, 28.0], "elements": "O O O O O O O O O Si O O Si Si O Si Si Si O O O O O O O Si O O O O O Si O O O O O O O O O O Si Si Si O Si O O O Si O O O Si Si O O Si Si Si O Si O Si Si O O Si O Si Si O Hf O O Hf Hf Hf O O Hf Hf O O O O Hf O O O O Hf Hf Hf Hf Hf O O O O Hf Hf O O O Hf O Hf O O O Hf Hf O O Hf O O Hf O Hf O O O Hf Hf O O O O O O Hf O O O O O O O O O O Li O O Sr Sr O Sr O O Li O Sr Li Li", "tags": "01101110110101000101001000100111001000011100110111111101000100000100111121112212122111121122111111222112222212221121222222121221111122122212111111111111111111", "positions_angstrom": [[2.528, 2.356, 7.703], [3.037, 8.268, 10.583], [10.15, 0.153, 10.524], [9.384, 2.866, 5.43], [10.105, 3.734, 13.921], [8.43, 6.587, 11.973], [9.126, 9.351, 13.004], [5.701, 1.542, 8.088], [4.655, 1.852, 10.603], [2.926, 6.942, 9.635], [9.777, 0.232, 5.7], [2.264, 5.754, 10.427], [1.121, 2.605, 8.477], [0.902, 1.031, 11.007], [4.651, 5.591, 5.161], [5.046, 5.304, 8.315], [5.757, 1.38, 6.476], [9.31, 9.518, 9.729], [10.267, 6.33, 7.516], [9.38, 1.265, 14.409], [6.161, 8.542, 7.818], [0.676, 4.146, 8.321], [6.505, 8.021, 15.655], [8.3, 8.687, 6.149], [2.06, 7.514, 8.301], [2.782, 2.344, 6.085], [5.714, 8.334, 10.655], [6.246, 7.569, 5.375], [6.214, 5.723, 7.283], [7.715, 9.607, 9.912], [9.853, 8.067, 10.321], [8.812, 6.748, 10.448], [2.756, 3.814, 5.397], [6.211, 10.37, 6.001], [7.154, 2.279, 10.127], [10.495, 1.789, 7.636], [9.468, 9.701, 8.155], [2.093, 6.323, 5.992], [4.251, 1.66, 5.863], [7.615, 10.166, 14.995], [1.051, 2.37, 10.074], [7.648, 7.048, 9.364], [6.706, 8.83, 6.321], [8.045, 3.649, 6.017], [2.903, 9.436, 11.639], [3.859, 1.98, 13.225], [3.29, 5.213, 5.979], [2.273, 0.247, 10.852], [8.872, 2.246, 12.016], [4.477, 6.548, 9.172], [4.729, 1.2, 12.124], [5.444, 3.99, 9.182], [1.921, 9.147, 12.878], [0.734, 1.57, 12.571], [1.117, 7.121, 7.03], [7.304, 2.504, 11.72], [1.428, 1.684, 5.436], [7.371, 4.934, 5.189], [9.78, 4.975, 8.282], [9.916, 2.335, 13.23], [6.162, 5.963, 5.678], [6.855, 2.518, 6.04], [9.676, 9.382, 6.584], [8.59, 4.231, 7.457], [10.389, 1.69, 6.004], [6.651, 8.384, 9.407], [3.717, 4.89, 7.509], [0.492, 8.458, 6.339], [5.136, 7.177, 15.599], [9.516, 5.346, 9.854], [5.686, 2.413, 9.448], [9.165, 10.029, 14.409], [3.524, 9.044, 22.839], [3.402, 4.125, 17.59], [8.501, 2.834, 16.916], [10.308, 9.508, 15.419], [1.775, 2.643, 22.409], [1.776, 7.892, 22.407], [7.036, 4.28, 17.267], [7.027, 6.603, 22.776], [1.808, 0.139, 17.138], [3.524, 5.228, 21.308], [5.275, 7.892, 22.408], [4.912, 6.427, 14.226], [7.097, 2.945, 18.914], [2.145, 2.788, 16.844], [6.927, 5.789, 19.041], [0.029, 10.479, 21.308], [0.015, 7.932, 18.969], [5.156, 6.02, 16.886], [0.023, 3.794, 22.832], [5.274, 9.359, 21.019], [1.763, 1.627, 18.593], [5.394, 1.708, 18.72], [5.117, 6.877, 18.799], [10.427, 9.419, 17.522], [7.521, 1.712, 15.608], [3.313, 7.933, 19.041], [0.026, 6.604, 22.775], [3.527, 1.354, 22.781], [1.776, 4.108, 21.017], [7.039, 9.492, 17.009], [3.341, 9.274, 17.607], [8.778, 9.363, 21.015], [1.778, 1.381, 20.827], [8.779, 6.634, 20.821], [8.775, 2.641, 22.402], [0.026, 9.046, 22.833], [8.806, 1.672, 18.721], [7.022, 3.792, 22.828], [5.272, 1.38, 20.821], [7.026, 1.353, 22.772], [8.919, 6.628, 18.699], [1.643, 6.723, 18.68], [5.275, 6.631, 20.824], [8.531, 8.339, 17.648], [5.274, 2.642, 22.402], [8.775, 4.111, 21.014], [8.781, 1.383, 20.819], [0.025, 5.228, 21.307], [1.778, 6.63, 20.824], [7.026, 10.476, 21.306], [0.023, 0.184, 19.139], [3.525, 3.795, 22.835], [2.033, 5.593, 16.984], [7.024, 5.228, 21.307], [3.525, 10.477, 21.313], [0.044, 5.436, 19.137], [5.181, 3.34, 17.339], [3.889, 8.241, 15.902], [3.561, 5.473, 19.162], [3.721, 0.257, 18.983], [1.778, 9.356, 21.015], [8.777, 7.894, 22.404], [6.983, 0.296, 19.148], [3.525, 6.603, 22.779], [0.026, 1.353, 22.779], [5.273, 4.109, 21.013], [1.6, 8.183, 17.163], [7.026, 9.044, 22.832], [6.728, 3.488, 15.282], [3.434, 2.765, 19.077], [8.759, 0.367, 17.15], [5.471, 8.687, 18.028], [0.117, 8.499, 12.265], [6.921, 3.946, 12.253], [0.055, 2.662, 18.597], [6.743, 8.405, 12.731], [5.013, 4.178, 13.532], [6.36, 1.362, 12.516], [0.072, 4.093, 16.43], [8.622, 5.523, 17.056], [6.044, 0.885, 16.78], [2.287, 7.158, 15.765], [4.326, 10.104, 12.223], [2.14, 0.476, 14.447], [8.436, 4.943, 12.792], [0.946, 4.66, 10.385]]}, "structure_after_r2SCAN": {"cell_angstrom": [10.5, 10.5, 28.0], "elements": "O O O O O O O O O Si O O Si Si O Si Si Si O O O O O O O Si O O O O O Si O O O O O O O O O O Si Si Si O Si O O O Si O O O Si Si O O Si Si Si O Si O Si Si O O Si O Si Si O Hf O O Hf Hf Hf O O Hf Hf O O O O Hf O O O O Hf Hf Hf Hf Hf O O O O Hf Hf O O O Hf O Hf O O O Hf Hf O O Hf O O Hf O Hf O O O Hf Hf O O O O O O Hf O O O O O O O O O O Li O O Sr Sr O Sr O O Li O Sr Li Li", "tags": "01101110110101000101001000100111001000011100110111111101000100000100111121112212122111121122111111222112222212221121222222121221111122122212111111111111111111", "positions_angstrom": [[2.528, 2.356, 7.703], [3.031, 8.32, 10.577], [10.197, 0.177, 10.439], [9.384, 2.866, 5.43], [10.068, 3.831, 13.695], [8.451, 6.6, 11.973], [9.057, 9.489, 12.668], [5.701, 1.542, 8.088], [4.675, 1.938, 10.606], [2.933, 6.997, 9.645], [9.777, 0.232, 5.7], [2.36, 5.772, 10.497], [1.121, 2.605, 8.477], [0.923, 1.049, 10.962], [4.651, 5.591, 5.161], [5.046, 5.304, 8.315], [5.757, 1.38, 6.476], [9.313, 9.521, 9.73], [10.267, 6.33, 7.516], [9.176, 1.352, 14.131], [6.161, 8.542, 7.818], [0.676, 4.146, 8.321], [6.322, 7.979, 15.209], [8.3, 8.687, 6.149], [2.06, 7.514, 8.301], [2.782, 2.344, 6.085], [5.664, 8.364, 10.607], [6.246, 7.569, 5.375], [6.214, 5.723, 7.283], [7.718, 9.611, 9.902], [9.864, 8.063, 10.283], [8.817, 6.759, 10.448], [2.756, 3.814, 5.397], [6.211, 10.37, 6.001], [7.155, 2.251, 10.047], [10.495, 1.789, 7.636], [9.468, 9.701, 8.155], [2.093, 6.323, 5.992], [4.251, 1.66, 5.863], [7.479, 10.143, 14.636], [1.091, 2.408, 10.069], [7.631, 7.055, 9.38], [6.706, 8.83, 6.321], [8.045, 3.649, 6.017], [2.941, 9.514, 11.632], [3.858, 2.188, 13.128], [3.29, 5.213, 5.979], [2.318, 0.301, 10.8], [8.876, 2.435, 11.794], [4.475, 6.511, 9.224], [4.757, 1.331, 12.141], [5.412, 4.004, 9.204], [1.94, 9.244, 12.847], [0.696, 1.612, 12.496], [1.117, 7.121, 7.03], [7.289, 2.647, 11.604], [1.428, 1.684, 5.436], [7.371, 4.934, 5.189], [9.78, 4.975, 8.282], [9.86, 2.416, 13.053], [6.162, 5.963, 5.678], [6.855, 2.518, 6.04], [9.676, 9.382, 6.584], [8.59, 4.231, 7.457], [10.389, 1.69, 6.004], [6.652, 8.406, 9.406], [3.717, 4.89, 7.509], [0.492, 8.458, 6.339], [5.001, 7.054, 15.139], [9.528, 5.362, 9.847], [5.691, 2.417, 9.418], [9.048, 10.13, 14.098], [3.328, 8.913, 22.369], [3.188, 3.951, 17.082], [8.112, 2.597, 16.404], [10.183, 9.53, 15.054], [1.579, 2.513, 21.939], [1.58, 7.762, 21.937], [6.797, 4.203, 16.776], [6.831, 6.472, 22.306], [1.669, -0.01, 16.731], [3.328, 5.098, 20.839], [5.08, 7.761, 21.938], [4.816, 6.409, 13.704], [6.858, 2.826, 18.49], [1.938, 2.597, 16.331], [6.739, 5.666, 18.606], [-0.167, 10.348, 20.838], [-0.175, 7.776, 18.535], [5.09, 5.89, 16.4], [-0.173, 3.663, 22.363], [5.078, 9.228, 20.55], [1.551, 1.463, 18.154], [5.174, 1.597, 18.256], [4.933, 6.726, 18.327], [10.234, 9.282, 17.123], [7.021, 1.746, 14.975], [3.132, 7.768, 18.608], [-0.17, 6.474, 22.305], [3.331, 1.223, 22.312], [1.58, 3.977, 20.547], [6.878, 9.432, 16.613], [3.177, 9.104, 17.185], [8.582, 9.232, 20.546], [1.582, 1.25, 20.357], [8.583, 6.503, 20.351], [8.579, 2.511, 21.932], [-0.17, 8.915, 22.363], [8.54, 1.566, 18.249], [6.827, 3.662, 22.358], [5.076, 1.249, 20.351], [6.831, 1.222, 22.302], [8.718, 6.496, 18.237], [1.461, 6.573, 18.206], [5.079, 6.5, 20.354], [8.332, 8.167, 17.174], [5.078, 2.512, 21.932], [8.579, 3.98, 20.544], [8.585, 1.252, 20.35], [-0.171, 5.097, 20.837], [1.582, 6.499, 20.354], [6.83, 10.345, 20.836], [-0.07, 0.031, 18.723], [3.33, 3.664, 22.365], [1.85, 5.445, 16.508], [6.828, 5.097, 20.837], [3.33, 10.346, 20.843], [-0.148, 5.287, 18.659], [4.971, 3.191, 16.868], [3.716, 8.025, 15.516], [3.384, 5.31, 18.666], [3.52, 0.111, 18.57], [1.582, 9.226, 20.545], [8.581, 7.764, 21.934], [6.746, 0.164, 18.662], [3.329, 6.472, 22.309], [-0.17, 1.222, 22.309], [5.077, 3.978, 20.543], [1.422, 8.038, 16.729], [6.83, 8.913, 22.362], [6.523, 3.614, 14.826], [3.205, 2.635, 18.598], [8.615, 0.146, 16.866], [5.305, 8.542, 17.607], [0.148, 8.586, 12.282], [6.796, 4.088, 11.986], [-0.177, 2.498, 18.112], [6.747, 8.378, 12.681], [4.449, 4.732, 12.119], [6.408, 1.518, 12.567], [-0.167, 3.954, 16.136], [8.427, 5.375, 16.61], [5.741, 0.775, 16.282], [2.089, 7.062, 15.303], [4.358, 10.229, 12.214], [2.173, 0.74, 14.382], [8.269, 4.989, 12.87], [0.939, 4.727, 10.393]]}, "run_times": ["melt and quench of 2 cells with the learned potential PET-MAD, 64 runs (158 atoms): 2,682 to 5,552 s each on 4 vCPUs (AMD EPYC, Intel Xeon).", "r²SCAN relaxation, 128 runs (158 atoms): 75 to 1,528 s each on 16 vCPUs (AMD EPYC, Intel Xeon).", "HSE06 single point, 4 runs (158 atoms): 374 to 922 s each on 16 vCPUs (AMD EPYC, Intel Xeon)."]}